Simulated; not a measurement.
{"formula": "Sc2Ge2O7", "space_group": "C2/m", "property": "band gap under pressure", "method": {"name": "r²SCAN, from cells of slightly less and more volume with the shape and atoms relaxed, at 0 K", "program": "dft", "known_error": "In our tests of r²SCAN on nine mostly stiff crystals without moments, the gap's dE/d ln V was on average 1.0 eV from the measured one and its dE/dP 7 meV per GPa, though a soft crystal's error per GPa can be many times that."}, "notes": ["The remaining notes are on the crystal's structure and ground state.", "The gap in r²SCAN is typically 20 to 30% too narrow, by our tests."], "structure": {"cell": {"a": 6.567, "b": 8.7, "c": 4.921, "beta": 102.69}, "sites": [["Sc", "4g", 0, 0.3094, 0], ["Ge", "4i", 0.2368, 0, 0.4037], ["O", "2c", 0, 0, 0.5], ["O", "4i", 0.4128, 0, 0.7295], ["O", "8j", 0.2382, 0.1669, 0.2045]], "relaxed_in": "r²SCAN", "starting_structure": "a calculated one from the Open Quantum Materials Database"}, "values": {"gap_slope_with_pressure_meV_per_GPa": 36.0, "gap_slope_with_log_volume_eV": -5.48, "least_direct_gap_slope_with_log_volume_eV": -6.24, "hydrostatic_bulk_modulus_GPa": 152}, "ground_state": {"method": "r²SCAN", "program": "dft", "energy_above_hull_meV_per_atom": 10, "band_gap_eV": 5.07, "magnetic_order": "none"}, "notes_on_the_results": {"notes": ["With 2% less and more volume (steps of 0.02 in ln V), and the shape and atoms relaxed, the pressure changes by +3.13 and −2.97 GPa, which is a bulk modulus of 152 GPa. Each 1% of volume changes a by 0.26%, b by 0.47% and c by 0.31%, and the angles too.", "The r²SCAN gap changes by +108 meV when squeezed and by −111 meV when stretched, so dE/d ln V is −5.48 eV and dE/dP is 36.0 meV per GPa.", "The least direct gap changes by +125 meV when squeezed and by −125 meV when stretched, so its dE/d ln V is −6.24 eV and its dE/dP is 41.0 meV per GPa.", "The remaining notes are on the crystal's structure and ground state.", "The crystal lies 10 meV per atom above another structure of this formula, one from the Materials Project in space group Fd-3m."]}, "run_times": {"this_property": ["r²SCAN relaxation in a fixed cell, 7 runs (11 atoms, 270 k-points): from 10 s (3 steps) to 44 s (7 steps) on 16 vCPUs (AMD EPYC), summing to 2.4 min.", "r²SCAN single point with band energies, 3 runs (11 atoms, 80 k-points, bands at 70 k-points): 12 to 15 s each on 4 vCPUs (AMD EPYC), summing to 41 s.", "Together these used 41 vCPU-minutes."]}}